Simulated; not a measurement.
{"formula": "Na3AlF6", "space_group": "P2_1/c", "property": "relaxed structure and ground state", "method": {"name": "optB88-vdW", "program": "VASP 6.6.1", "in_general": "The crystal is relaxed with density functional theory in VASP, a plane-wave PAW code, using optB88-vdW, a nonlocal van der Waals functional, with spin. DFT starts from a learned potential's guess (PET-MAD or PET-OMat) where that lies near the starting structure, and from the starting structure too where the guess goes far. A few collinear magnetic orders are tried wherever a moment survives, and the relaxation keeps the starting symmetry unless such an order lowers it. All this is at 0 K, for perfectly ordered crystals, without zero-point energy, spin–orbit coupling or a Hubbard U. VASP gives the energies, forces and stresses, and our own optimiser moves the atoms and the cell, with the stress corrected for the finite cutoff."}, "structure": {"cell": {"a": 5.397, "b": 5.624, "c": 9.434, "beta": 124.56}, "sites": [["Na", "2a", 0, 0, 0], ["Na", "4e", 0.2299, 0.0576, 0.7469], ["Al", "2d", 0.5, 0, 0.5], ["F", "4e", 0.175, 0.1745, 0.4505], ["F", "4e", 0.2694, 0.7293, 0.4333], ["F", "4e", 0.3903, 0.048, 0.2795]], "relaxed_in": "optB88-vdW", "starting_structure": "a measured one from the Crystallography Open Database", "before_relaxation": {"space_group": "P2_1/c", "cell": {"a": 5.405, "b": 5.593, "c": 9.448, "beta": 124.71}, "sites": [["Na", "2a", 0, 0, 0], ["Na", "4e", 0.2344, 0.052, 0.7482], ["Al", "2d", 0.5, 0, 0.5], ["F", "4e", 0.1785, 0.1765, 0.453], ["F", "4e", 0.2715, 0.7285, 0.4362], ["F", "4e", 0.3848, 0.0436, 0.2818]]}}, "values": {"volume_Å3_per_atom": 11.79, "density_g_per_cm3": 2.96, "formation_energy_eV_per_atom": -3.356, "band_gap_eV": 7.0, "least_direct_gap_eV": 7.07, "magnetic_order": "none"}, "measured": ["Measured at an unlisted temperature: a = 5.405 Å, b = 5.593 Å, c = 9.448 Å and β = 124.71° (Ross et al., Journal of Solid State Chemistry, 2003; COD 9012281). The relaxed volume is 0.4% larger. In the measured cell, the relaxed fractional coordinates put every atom within 0.06 Å of its measured place."], "notes_on_the_results": {"notes": ["Relaxed Na₃AlF₆: space group P2_1/c, 20 atoms in the primitive cell, 11.79 Å³ per atom, 2.96 g/cm³", "Neighbours: Na1 has 6 F (2 at 2.23, 2 at 2.27 and 2 at 2.28 Å) [NaF₆ octahedron, angles 86 to 94°]. Na2 has 8 F at 2.28 to 2.84 Å [1 more F at 3.27 Å]. Al has 6 F (2 at 1.82, 2 at 1.83 and 2 at 1.84 Å) [AlF₆ octahedron]. F1 has 1 Al at 1.82 Å and 4 Na (2 at 2.23 to 2.31 and 2 at 2.59 to 2.72 Å). F2 has 1 Al at 1.84 Å and 4 Na (3 at 2.28 to 2.53 and 1 at 2.84 Å). F3 has 1 Al at 1.83 Å and 3 Na (1 at 2.27, 1 at 2.28 and 1 at 2.34 Å). The shortest Na–Na distance is 3.14 Å and Na–Al 3.17 Å.", "Formation energy: −3.356 eV per atom, from bcc Na (space group Im-3m), fcc Al (space group Fm-3m) and F₂ molecules.", "Magnetism: no moments survive from a start with parallel spins.", "Band gap (optB88-vdW): 7.00 eV, indirect, from the zone-boundary point k = (0.5, 0, 0) to Γ. The least direct gap is 7.07 eV, at Γ. Here k is in the reciprocal axes of the conventional cell."]}, "run_times": {"this_calculation": ["VASP, optB88-vdW single point, 2 runs (20 atoms): 38 s (24 k-points, spin-polarised, light settings) and 94 s (96 k-points) on 32 vCPUs (Intel Xeon).", "The learned potential PET-OMat, finite-difference Hessian to precondition DFT's relaxation (20 atoms): 11 s on 4 vCPUs (AMD EPYC).", "VASP, optB88-vdW relaxation (20 atoms, 24 k-points, 3 steps): 88 s on 32 vCPUs (Intel Xeon).", "VASP, optB88-vdW single point with band energies (20 atoms, 36 k-points, bands at 126 k-points): 2.0 min on 32 vCPUs (AMD EPYC).", "Together these used 3.0 vCPU-hours."]}}